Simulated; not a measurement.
{"formula": "Ru2CrGa", "space_group": "Fm-3m", "property": "relaxed structure and formation energy", "method": {"name": "r²SCAN", "program": "dft", "known_error": "On magnetic metals in our tests, it missed measured formation enthalpies by 0.08 eV per atom and volumes by 2% on average. Its competing phases and elements may have used one too. Put on one zero, their energies agreed within 0.13 meV per atom in nine of ten, but about one magnetic run in fifty ended in another state."}, "notes": ["A learned potential took the relaxation's first steps, and DFT finished it. No distortion of lower symmetry was looked for, except any that an order of spins or orbitals brings, so the crystal may be unstable against one.", "The hull is built from a list of measured and predicted phases of these elements, in the same method. Most of those were relaxed by a learned potential and then loosely by DFT, which in a few left the potential's cell as it was.", "In our tests the cohesive energies of 22 transition metals missed by 0.4 eV per atom on average, and a compound carries its elements' errors in proportion.", "The states at the Fermi level are averaged over about 0.1 eV.", "Our list of phases has no other structure of this formula, so none was compared.", "The relaxed crystal is itself among the listed phases, one from the Materials Project.", "r²SCAN puts the magnetic metals Cr, Fe and Co too low in energy beside many of their compounds, so one that has been made can seem unstable, most of all where that element is among its competing phases. In our tests, the formation energies of CoSb, Co₂P, Zr₂Co, HfCo₂, FeGe, FeSi and Cr₃Si lay about 0.1 to 0.2 eV per atom above measured ones, but those of Pt's alloys with Cr or Fe (CrPt₃, FePt, FePt₃ and Fe₃Pt) lay about as far below.", "r²SCAN can give a metal moments that are too large, or that the real one lacks, and can choose the wrong order."], "caution": "Some of these results are doubtful; see the notes after them.", "values": {"formation_energy_eV_per_atom": -0.208, "energy_above_hull_meV_per_atom": 0, "cohesive_energy_eV_per_atom": 4.94, "band_gap_eV": 0.0, "states_at_fermi_level_per_eV_per_atom": 1.47, "unenhanced_sommerfeld_coefficient_mJ_per_K2_per_mol_of_atoms": 3.47, "density_g_per_cm3": 10.16, "volume_Å3_per_atom": 13.23, "magnetic_order": "antiferromagnetic", "kind_of_order_is_decided_in_this_method": true, "net_moment_μB_per_formula_unit": 0.0, "dimensions_of_bonding": 3, "is_polar": false, "nearest_neighbours_Å": {"Ru–Cr": 2.58, "Ru–Ga": 2.58}, "neighbours": {"Ru": "4 Cr at 2.58 Å, 4 Ga at 2.58 Å and 6 Ru at 2.98 Å", "Cr": "8 Ru at 2.58 Å and 6 Ga at 2.98 Å", "Ga": "8 Ru at 2.58 Å and 6 Cr at 2.98 Å"}, "lowest_mixture_of_other_formulas": [{"formula": "CrRu4Ga3", "space_group": "I4/mmm", "share_of_atoms": 0.667, "formation_energy_eV_per_atom": -0.276, "structure_is_from": "Alexandria"}, {"formula": "Cr", "share_of_atoms": 0.167}, {"formula": "Ru", "share_of_atoms": 0.167}], "energy_above_that_mixture_meV_per_atom": -23}, "structure": {"cell": {"a": 5.96}, "sites": [["Ru", "8c", 0.25, 0.25, 0.25], ["Cr", "4a", 0, 0, 0], ["Ga", "4b", 0.5, 0.5, 0.5]], "relaxed_in": "r²SCAN", "before_relaxation": {"source": "a calculated one from the Open Quantum Materials Database", "space_group": "Fm-3m", "cell": {"a": 5.993}, "sites": [["Ru", "8c", 0.25, 0.25, 0.25], ["Cr", "4a", 0, 0, 0], ["Ga", "4b", 0.5, 0.5, 0.5]]}}, "notes_on_the_results": {"notes": ["The formation energy is relative to hcp Ru, antiferromagnetic bcc Cr and α-Ga.", "In its magnetic order, a distortion strains the crystal by up to 0.3%, which is averaged out in the structure that is given."]}, "run_times": {"relaxation_and_ground_state": ["The learned potential PET-OMat, first guess at the structure, which DFT may not use (4 atoms): 13 s on 4 vCPUs (AMD EPYC).", "r²SCAN single point, 4 runs (4 atoms, spin-polarised): from 7 s (6×6×6 k-mesh) to 13 s (1,024 k-points, light settings) on 4 vCPUs (AMD EPYC), summing to 41 s.", "r²SCAN relaxation (4 atoms, 9×9×9 k-mesh, spin-polarised, 4 steps): 11 s on 4 vCPUs (AMD EPYC).", "r²SCAN relaxation, 2 runs (spin-polarised): 11 s (4 atoms, 16×16×16 k-mesh, 5 steps) and 25 s (8 atoms, 2,048 k-points, 4 steps) on 16 vCPUs (AMD EPYC).", "r²SCAN single point, 7 runs (light settings): from 5 s (4 atoms, 1,024 k-points) to 17 s (8 atoms, 512 k-points, spin-polarised) on 4 vCPUs (AMD EPYC), summing to 83 s.", "r²SCAN single point, 2 runs (spin-polarised): 12 s (16 atoms, 256 k-points, light settings) and 17 s (8 atoms, 2,048 k-points) on 16 vCPUs (AMD EPYC).", "r²SCAN single point with band energies (8 atoms, 2,048 k-points, bands at 207 k-points, spin-polarised): 24 s on 16 vCPUs (AMD EPYC).", "Together these used 34 vCPU-minutes."]}}